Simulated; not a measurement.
{"formula": "Pt5Ge", "space_group": "C2/m", "property": "relaxed structure and formation energy", "method": {"name": "r²SCAN", "program": "our DFT code", "known_error": "On alloys and other crystals with few anions or none in our tests, it missed measured formation enthalpies by 0.05 eV per atom and volumes by 1.5% on average. Its competing phases and elements may have used one too. Put on one zero, their energies agreed within 0.13 meV per atom in nine of ten, but about one magnetic run in fifty ended in another state."}, "notes": ["DFT took every step of the relaxation. No distortion of lower symmetry was looked for, except any that an order of spins or orbitals brings, so the crystal may be unstable against one.", "The values with spin–orbit coupling rest on a further run, with no atom moved. All the others leave it out. In our tests on six compounds, our DFT code and VASP differed by 0.01 eV per atom on average in the coupling's effect on the formation energy.", "The hull is built from a list of measured and predicted phases of these elements, in the same method. Most of those were relaxed by a learned potential and then loosely by DFT, which in a few left the potential's cell as it was.", "In our tests the cohesive energies of 22 transition metals missed by 0.4 eV per atom on average, and a compound carries its elements' errors in proportion.", "The states at the Fermi level are averaged over about 0.1 eV.", "A label such as Pt1 counts that element's sites, in the structure's order.", "The formation energy is relative to fcc Pt and diamond Ge."], "caution": "Some of these results are doubtful; see the notes after them.", "values": {"formation_energy_eV_per_atom": -0.111, "energy_above_hull_meV_per_atom": 102, "cohesive_energy_eV_per_atom": 5.49, "band_gap_eV": 0.0, "states_at_fermi_level_per_eV_per_atom": 0.66, "unenhanced_sommerfeld_coefficient_mJ_per_K2_per_mol_of_atoms": 1.56, "density_g_per_cm3": 18.91, "volume_Å3_per_atom": 15.34, "magnetic_order": "none", "formation_energy_with_spin_orbit_eV_per_atom": -0.092, "band_gap_with_spin_orbit_eV": 0.0, "states_at_fermi_level_with_spin_orbit_per_eV_per_atom": 0.62, "dimensions_of_bonding": 3, "is_polar": false, "nearest_neighbours_Å": {"Pt–Ge": 2.57, "Pt–Pt": 2.71}, "neighbours": {"Pt1": "10 Pt (4 at 2.71, 2 at 2.75 and 4 at 2.88 Å) and 2 Ge at 2.80 Å [cuboctahedron]", "Pt2": "10 Pt at 2.71 to 2.88 Å and 2 Ge at 2.95 Å [cuboctahedron]", "Pt3": "3 Ge (2 at 2.57 and 1 at 2.96 Å) and 9 Pt at 2.74 to 2.93 Å", "Ge": "12 Pt at 2.57 to 2.96 Å [cuboctahedron]"}, "shortest_distances_of_other_pairs_Å": {"Ge–Ge": 3.91}, "lowest_mixture_of_other_formulas": [{"formula": "Pt2Ge", "space_group": "I4/mmm", "share_of_atoms": 0.5, "formation_energy_eV_per_atom": -0.428, "structure_is_by_analogy": true}, {"formula": "Pt", "share_of_atoms": 0.5}], "energy_above_that_mixture_meV_per_atom": 102, "lower_form_from_a_second_start": {"space_group": "C2/m", "cell": {"a": 8.869, "b": 4.087, "c": 5.589, "beta": 114.53}, "sites": [["Pt", "2a", 0, 0, 0], ["Pt", "4i", 0.3627, 0, 0.2], ["Pt", "4i", 0.305, 0, 0.6797], ["Ge", "2c", 0, 0, 0.5]]}}, "structure": {"cell": {"a": 8.567, "b": 3.906, "c": 5.602, "beta": 100.91}, "sites": [["Pt", "2a", 0, 0, 0], ["Pt", "4i", 0.3246, 0, 0.1565], ["Pt", "4i", 0.3503, 0, 0.6522], ["Ge", "2c", 0, 0, 0.5]], "relaxed_in": "r²SCAN", "before_relaxation": {"source": "a guess, made by putting other elements into a known structure and scaling its cell", "space_group": "C2/m", "cell": {"a": 8.638, "b": 3.955, "c": 5.597, "beta": 107.31}, "sites": [["Pt", "2a", 0, 0, 0], ["Pt", "4i", 0.3262, 0, 0.1523], ["Pt", "4i", 0.3365, 0, 0.6838], ["Ge", "2c", 0, 0, 0.5]]}}, "notes_on_the_results": {"notes": ["Started from a learned potential's guess instead, DFT relaxes the crystal into another form, with space group C2/m and 15.36 Å³ per atom, which is 23 meV per atom lower.", "Neighbours in that form: Pt1 has 10 Pt (4 at 2.79, 4 at 2.83 and 2 at 2.93 Å) and 2 Ge at 2.79 Å [cuboctahedron]. Pt2 has 2 Ge at 2.60 Å and 10 Pt at 2.73 to 3.08 Å. Pt3 has 3 Ge (1 at 2.46 and 2 at 3.10 Å) and 9 Pt at 2.73 to 2.93 Å [cuboctahedron]. Ge has 12 Pt at 2.46 to 3.10 Å [distorted cuboctahedron].", "The other values and the later notes are of the crystal, and not of that form.", "Another structure of this formula, one built by analogy with a form of Pd₅Ge, in space group C2/m too but with its atoms arranged differently, lies 86 meV per atom below the crystal. That structure has a formation energy of −0.197 eV per atom and 15.3 Å³ per atom, and is listed with 12 atoms in its primitive cell. On its own mesh of k-points, that structure's gap is zero in r²SCAN.", "No lower state came from starting with parallel or opposed spins."]}, "run_times": {"relaxation_and_ground_state": ["The learned potential PET-MAD, first guess at the structure, which DFT may not use (6 atoms): 10 s on 4 vCPUs (Intel Xeon).", "Our DFT code, r²SCAN single point, 19 runs (6 atoms): from 12 s (400 k-points, light settings) to 33 s (400 k-points, spin-polarised, light settings) on 4 vCPUs (AMD EPYC), summing to 6.8 min.", "Our DFT code, r²SCAN single point, 4 runs (12 atoms, 192 k-points, spin-polarised, light settings): 13 to 17 s each on 16 vCPUs (AMD EPYC), summing to 60 s.", "Our DFT code, r²SCAN relaxation, 4 runs (6 atoms): from 11 s (450 k-points, 6 steps) to 19 s (972 k-points, 6 steps) on 16 vCPUs (AMD EPYC), summing to 57 s.", "Our DFT code, r²SCAN relaxation, 2 runs (6 atoms, 192 k-points): 11 s (2 steps) and 21 s (8 steps) on 4 vCPUs (AMD EPYC).", "Our DFT code, r²SCAN single point with band energies (6 atoms, 480 k-points, bands at 614 k-points): 15 s on 16 vCPUs (AMD EPYC).", "Our DFT code, r²SCAN single point with density of states (6 atoms, 240 k-points, 1,920-point k-mesh for the density of states): 7 s on 16 vCPUs (AMD EPYC).", "Our DFT code, r²SCAN+SOC single point with density of states (6 atoms, 240 k-points, 1,920-point k-mesh for the density of states): 29 s on 16 vCPUs (AMD EPYC).", "Together these used 75 vCPU-minutes."]}}